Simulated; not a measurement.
{"formula": "CuGaTe2", "space_group": "I-42d", "property": "point defect", "of": {"defect": "Te on Ga's site"}, "method": {"name": "HSE06 supercell at one k-point, with the atoms held where r²SCAN+rVV10 left them after a search in PBEsol, and corrected for its size", "program": "VASP 6.6.1, with our DFT code for the band gap and the permittivities, and pydefect 0.10.1 for the correction", "known_error": "This sort of defect wasn't checked systematically, but donors' levels deeper than 0.1 eV were 0.3 eV from measured ones on average, and anion vacancies' 0.5 eV."}, "notes": ["Charges from +3 to −3 were calculated, in a supercell of 48 atoms whose images lie 11.2 Å apart. There, at one mean-value k-point, away from Γ, VASP relaxed 27 defect structures with PBEsol, and then, with r²SCAN+rVV10, the best at each charge that the defect held. A relaxation stops, often at its first step in the second functional, once it is predicted to gain under 4 meV more in the first or 8 meV in the second, and that gain is counted. One that runs out of steps may have up to 50 meV left. The size correction (after Kumagai and Oba) uses a static permittivity of 13.0 to 13.7 by axis.", "Only the nearest neighbours are listed, so longer bonds may be left out.", "The remaining notes are on the crystal's structure and ground state.", "r²SCAN+rVV10 puts Cu's and Ag's filled d levels too high, so such a compound's gap is typically 0.6 to 1.1 eV too narrow, and can close.", "With spin–orbit coupling a gap in r²SCAN+rVV10 is usually too narrow, so it needn't be nearer the real one than the gap without."], "caution": "Some of these results are doubtful; see the notes after them.", "values": {"host_band_gap_eV": 1.39, "stable_charges": [1, 0, -1, -3], "further_charges_may_be_stable": true, "transition_levels": [{"charges": "+1/0", "above_valence_band_eV": 0.31, "below_conduction_band_eV": 1.08}, {"charges": "0/-1", "above_valence_band_eV": 0.61, "below_conduction_band_eV": 0.78}, {"charges": "-1/-3", "above_valence_band_eV": 1.32, "below_conduction_band_eV": 0.07}]}, "structure": {"cell": {"a": 5.998, "c": 11.964}, "sites": [["Cu", "4a", 0, 0, 0], ["Ga", "4b", 0, 0, 0.5], ["Te", "8d", 0.2383, 0.25, 0.125]], "relaxed_in": "r²SCAN+rVV10", "starting_structure": "a calculated one from the Materials Project"}, "ground_state": {"method": "r²SCAN+rVV10", "program": "our DFT code", "energy_above_hull_meV_per_atom": 0, "magnetic_order": "none"}, "notes_on_the_results": {"notes": ["VASP then ran HSE06 on five of the defect's structures and on the perfect cell, with the atoms held. Those are the states that were stable in r²SCAN or might become so, and the hybrid hasn't tested any other charge. The valence-band top is the perfect cell's highest level, moved by r²SCAN's step from its k-point to the true top, and the gap of 1.4 eV is HSE06's by our DFT code. These values leave out spin–orbit coupling, which narrows the ground state's gap by 0.19 eV.", "As the Fermi level rises through the gap, the defect's charge goes from +1 to 0, then −1, then −3. (+1/0) lies 0.31 eV above the valence-band top and 1.08 eV below the conduction-band bottom. (0/−1) lies 0.61 eV above the valence-band top and 0.78 eV below the conduction-band bottom. (−1/−3) lies 1.32 eV above the valence-band top and 0.07 eV below the conduction-band bottom. It takes more than one electron at once, but there the charge −2 lies 0.07 eV higher, so near that a negative U isn't shown.", "Counting from the valence-band top, the study from r²SCAN+rVV10's energies, in the same gap, has (+1/0) at 0.36 eV; (0/−1) at 0.74 eV; (−1/−2) at 1.24 eV; (−2/−3) at 1.30 eV.", "At a charge of +1, it has 4 Te at 2.96 Å, where Ga had 4 Te at 2.64 Å. At a charge of 0, with one unpaired electron and 68% of the atoms' spin on two Te, it has 4 Te at 2.89 to 3.38 Å, where Ga had 4 Te at 2.64 Å, and lies 0.8 Å off the site. At a charge of −1, it has 3 Te at 2.89 to 2.92 Å, where Ga had 4 Te at 2.64 Å (of which 1 Te is now 3.53 Å away), and lies 1.0 Å off the site. At a charge of −3, it has 1 Ga at 2.76 Å, 2 Te at 2.85 to 2.93 Å and 1 Cu at 3.38 Å, where Ga had 4 Te at 2.64 Å (of which 2 Te are now 3.45 to 3.65 Å away), and lies 1.5 Å off the site, and one Te atom has moved 1.1 Å away from the defect's site.", "That near the conduction-band bottom, and at so high a charge, (−1/−3) may not lie in the gap at all, given the error of the correction for the cell's size.", "The remaining notes are on the crystal's structure and ground state.", "Learned potentials relaxed some other structures of this formula and put them higher, and DFT didn't calculate them, so one may still be lower."]}, "run_times": {"this_property": ["Our DFT code, r²SCAN single point, 2 runs (8 atoms): 7 s (75 k-points) and 12 s (200 k-points) on 4 vCPUs (AMD EPYC).", "Our DFT code, r²SCAN single point with band energies, 3 runs (8 atoms): from 9 s (147 k-points, bands at 3 k-points) to 21 s (147 k-points, bands at 70 k-points) on 4 vCPUs (AMD EPYC), summing to 39 s.", "Our DFT code, HSE06 single point with band energies (8 atoms, 75 k-points, bands at 2 k-points): 49 s on 16 vCPUs (AMD EPYC).", "Our DFT code, r²SCAN DFPT Γ-point phonons, permittivity and Born charges with their ground state (8 atoms, 147 k-points, further k-points of its own for the field's response): 54 s on 16 vCPUs (AMD EPYC).", "pydefect, finite-size charge corrections, 32 runs: 2 to 3 s each on 4 vCPUs, summing to 76 s.", "Its runs, timed or not, include those on the perfect crystal, and the semilocal search for the defect's structures."]}}